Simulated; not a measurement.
{"formula": "Nb2Te3O11", "space_group": "P2_12_12", "property": "electronic permittivity and Born charges", "method": {"name": "HSE06 perturbation theory, with the ions held, on the structure from r²SCAN", "program": "dft", "known_error": "In our tests of HSE06 on 19 crystals without moments, the electronic permittivity was typically 2% from the measured one, and at worst 35% too low."}, "notes": ["Those differ slightly, which adds to the error of any difference between the runs, and can by itself fail a check.", "The indices and the reflectance, at normal incidence, hold well below the gap and above the vibrations, and the polarisability is by Clausius and Mossotti's relation. A single permittivity is a mean over directions, and the single index and the reflectance follow from the mean electronic permittivity. The principal indices are listed lowest first, and the birefringence is their spread.", "Tensors have x along a and y in the plane of a and b, and a Born tensor is that of the atom at its site's listed position, with a row for each direction of the field. An element's sites are numbered in the structure's order.", "The structure's stability wasn't tested in HSE06.", "The values leave out spin–orbit coupling.", "The remaining notes are on the crystal's structure and ground state.", "In a wide-gap oxide of Ti, V, Nb, Ta, Mo or W, the gap in r²SCAN is typically 0 to 15% below the measured edge of absorption, by our tests."], "caution": "Some of these results are doubtful; see the notes after them.", "values": {"electronic_permittivity": 4.22, "refractive_index": 2.05, "principal_refractive_indices": [1.97, 2.044, 2.142], "birefringence": 0.172, "reflectance_below_the_gap": 0.119, "electronic_polarisability_Å3_per_formula_unit": 30.6, "electronic_permittivity_tensor": [[4.18, 0, 0], [0, 4.59, 0], [0, 0, 3.88]], "born_charges_e": [{"site": "Nb", "mean": 7.29, "tensor": [[7.35, 0.6, 0.49], [-0.7, 7.83, -0.59], [0.02, 0.16, 6.69]]}, {"site": "Te1", "mean": 4.95, "tensor": [[5.12, 0.86, 0], [1.31, 6.42, 0], [0, 0, 3.31]]}, {"site": "Te2", "mean": 3.87, "tensor": [[3.87, -0.26, -0.97], [-0.21, 4.33, 0.09], [-0.25, -0.17, 3.41]]}, {"site": "O1", "mean": -2.94, "tensor": [[-2.56, 2.15, 0], [2.8, -5.34, 0], [0, 0, -0.91]]}, {"site": "O2", "mean": -2.46, "tensor": [[-4.42, -1.56, 0.28], [-1.35, -1.94, 0.16], [0.7, 0.36, -1.01]]}, {"site": "O3", "mean": -2.24, "tensor": [[-1.53, -1.58, 0.68], [-1.18, -3.74, 1.11], [0.01, 0.41, -1.46]]}, {"site": "O4", "mean": -2.5, "tensor": [[-3.89, 1.55, 1.26], [1.2, -1.83, -0.59], [0.56, -0.25, -1.78]]}, {"site": "O5", "mean": -2.6, "tensor": [[-1.18, -0.12, -0.42], [0.04, -1.42, 0.42], [-0.26, 0.21, -5.21]]}, {"site": "O6", "mean": -2.37, "tensor": [[-1.48, -0.62, 0.28], [-0.36, -3.77, 1.22], [-0.11, 0.54, -1.86]]}]}, "structure": {"cell": {"a": 7.8, "b": 15.764, "c": 4.028}, "sites": [["Nb", "4c", 0.1284, 0.3983, 0.2523], ["Te", "2a", 0, 0, 0.1372], ["Te", "4c", 0.1902, 0.2032, 0.8587], ["O", "2b", 0, 0.5, 0.1959], ["O", "4c", 0.0819, 0.6722, 0.2114], ["O", "4c", 0.1366, 0.1148, 0.1597], ["O", "4c", 0.1461, 0.9563, 0.8063], ["O", "4c", 0.1485, 0.3933, 0.697], ["O", "4c", 0.2486, 0.782, 0.8123]], "relaxed_in": "r²SCAN", "starting_structure": "a measured one from the Crystallography Open Database"}, "ground_state": {"method": "r²SCAN", "program": "dft", "energy_above_hull_meV_per_atom": 0, "magnetic_order": "none"}, "notes_on_the_results": {"notes": ["The field's k-mesh was a little too coarse. So HSE06's response is corrected by two thirds of the change that r²SCAN shows from that mesh to a converged one, since HSE06's electronic permittivity changed by about that share in our tests. Uncorrected, the mean electronic permittivity is 4.17."]}, "run_times": {"this_property": ["HSE06 single point (32 atoms, 6 k-points): 32 s on 16 vCPUs (AMD EPYC).", "HSE06 DFPT permittivity and Born charges with their ground state (32 atoms, 6 k-points): 18 min on 16 vCPUs (AMD EPYC).", "r²SCAN DFPT permittivity and Born charges with their ground state (32 atoms, 6 k-points): 86 s on 16 vCPUs (AMD EPYC).", "r²SCAN DFPT permittivity and Born charges with their ground state (32 atoms, 16 k-points, further k-points of its own for the field's response): 35 s on 16 vCPUs (AMD EPYC).", "Together these used 5.4 vCPU-hours."]}}